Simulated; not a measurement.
{"material": "amorphous Si₃₆Al₃₅Ti₂₂P₇ oxide", "nominal_atomic_percent": {"Al": 12.24, "O": 65.03, "P": 2.45, "Si": 12.59, "Ti": 7.69}, "how_its_cells_were_made": "The learned potential PET-MAD-S 1.6 cooled 6 melts of about 100 atoms (starting temperature 3700 to 4000 K) at 81 to 89 K/ps, with its pressure corrected to DFT's, to 45% of their starting temperature, and then to 300 K in a few ps. VASP, in r²SCAN+rVV10 without spin, then relaxed each glass's atoms and volume at 0 K. Springs kept the hot anions from pairing. So fast a quench leaves more disorder than a real glass has, and the composition may really crystallise or unmix.", "cell": "Number 2 of 6. One cell's values scatter about the glass's.", "atoms_in_the_cell": {"Al": 13, "O": 65, "P": 3, "Si": 12, "Ti": 7}, "structure": {"method": "A learned potential's quench, last relaxed in r²SCAN+rVV10 by our DFT code.", "cubic_cell_side_angstrom": 11.04, "positions_angstrom": {"Al": [[6.5, 2.63, 9.63], [1.26, 1.69, 4.6], [4.62, 4.18, 10.61], [1.74, 0.01, 1.21], [0.67, 4.83, 4.2], [10.44, 0.61, 5.97], [2.53, 7.35, 3.41], [9.12, 1.17, 3.27], [9.6, 0.25, 8.82], [7.35, 0.14, 7.46], [4.02, 0.9, 10.64], [2.89, 4.05, 3.06], [5.16, 4.99, 7.7]], "O": [[8.46, 8.03, 10.46], [3.88, 2.68, 2.42], [3.55, 0.24, 1.23], [6.13, 0.46, 6.26], [8.63, 6.41, 5.37], [6.65, 8.73, 2.61], [10.32, 8.34, 1.12], [3.59, 5.7, 7.96], [1.57, 3.32, 4.11], [6.23, 6.23, 6.97], [2.56, 1.62, 10.0], [6.44, 1.17, 1.62], [5.0, 2.38, 10.66], [6.9, 1.39, 8.59], [10.93, 8.56, 9.55], [4.44, 9.35, 7.3], [8.69, 10.8, 2.3], [8.07, 5.45, 1.39], [5.31, 5.31, 0.73], [1.52, 7.81, 2.02], [7.27, 9.37, 6.84], [10.95, 5.2, 5.69], [2.46, 3.35, 7.69], [0.3, 10.97, 8.67], [5.62, 10.97, 3.6], [2.94, 4.33, 10.07], [8.77, 2.58, 2.17], [1.92, 8.3, 4.73], [2.14, 4.12, 1.41], [2.11, 5.67, 3.6], [7.54, 3.07, 11.01], [4.32, 10.58, 9.52], [5.94, 7.74, 5.01], [4.14, 7.77, 3.0], [7.83, 1.24, 4.42], [10.6, 3.58, 0.3], [0.15, 10.19, 5.51], [10.3, 6.21, 10.43], [0.55, 2.68, 9.31], [0.67, 10.16, 2.29], [9.64, 6.27, 7.8], [9.14, 0.6, 7.12], [4.27, 4.43, 4.26], [0.85, 1.59, 6.4], [6.68, 4.27, 4.97], [9.5, 4.11, 9.06], [5.3, 2.18, 4.55], [1.54, 10.08, 10.87], [6.3, 8.35, 9.04], [3.03, 0.41, 7.57], [2.33, 9.26, 8.55], [9.42, 1.47, 10.01], [6.29, 6.21, 3.13], [6.46, 3.68, 2.34], [10.53, 1.36, 4.29], [5.73, 4.23, 9.17], [0.94, 5.34, 8.64], [10.73, 7.8, 6.12], [2.59, 0.77, 3.89], [10.63, 8.37, 3.58], [4.97, 3.65, 6.56], [10.44, 4.85, 2.95], [1.12, 1.62, 1.25], [8.26, 10.18, 9.02], [6.79, 9.93, 0.17]], "P": [[0.3, 8.68, 2.23], [3.57, 10.18, 8.23], [5.26, 3.64, 5.07]], "Si": [[1.02, 9.72, 9.43], [6.33, 0.84, 4.76], [5.66, 7.77, 3.38], [10.4, 5.47, 8.97], [2.45, 4.74, 8.56], [7.21, 2.55, 1.45], [0.42, 8.72, 5.03], [7.4, 9.14, 9.94], [10.02, 7.79, 10.64], [6.49, 5.21, 1.81], [10.11, 2.88, 9.92], [10.03, 6.38, 6.23]], "Ti": [[1.56, 2.99, 0.21], [9.49, 4.32, 1.63], [6.02, 8.3, 7.23], [4.06, 1.04, 2.92], [1.77, 1.76, 8.15], [6.91, 6.1, 5.21], [7.01, 10.41, 1.93]]}}, "density": {"method": "The volume that VASP's r²SCAN+rVV10 gave after the learned potential's quench.", "known_error": "It was 4% from the measured density (root mean square) in 45 oxide glasses and dense films.", "g_per_cm3": 2.66}, "thermal_conductivity": {"method": "Calculated by the harmonic theory of Allen and Feldman, in r²SCAN+rVV10 without spin, by our plane-wave PAW DFT code. That relaxed the cell's atoms again at its volume, to 0.003 eV/Å, and found its force constants by perturbation theory, at 500 eV and Γ. They were interpolated to 4×4×4 wavevectors, with the long-ranged forces of the Born charges. A mode's diffusivity sums its couplings to the others by the heat flux, and we gave that sum's delta function a Gaussian's standard deviation of 1.4 meV, which is four spacings of the lower half of the modes. The modes have Bose–Einstein statistics, and the structure is frozen at every temperature. Anharmonicity, the long free paths of sound waves, any electrons' heat and a film's interfaces are left out.", "known_error": "It usually reads low, and it failed its check on films. For about 55 bulk oxide glasses at room temperature, it gave a median 0.8 of the measured value, and 0.65 to 1.1 for eight in ten. About a quarter of those were measured as diffusivities, which we multiplied by our own heat capacities. For 19 oxide and nitride films the median was 0.8 too, but that range was 0.5 to 1.6, and it predicted the changes between one laboratory's films no better than assuming none. In–Zn and In–Ga–Zn oxides read 0.45 to 0.75, and no oxide of Hf or Zr could be checked. Other temperatures are nearly unchecked, and the cold values can be much lower still, as Si₃N₄'s was at 100 K.", "at_300_k_w_per_m_k": 0.884, "along_x_y_and_z_at_300_k_w_per_m_k": [0.907, 0.815, 0.931], "by_temperature_w_per_m_k": {"100 K": 0.425, "150 K": 0.601, "200 K": 0.726, "250 K": 0.817, "300 K": 0.884, "400 K": 0.975, "500 K": 1.03, "600 K": 1.07}}, "dielectric_response": {"method": "Perturbation theory in r²SCAN+rVV10 by our DFT code, on a shifted 2×2×2 mesh, with the ions' part from the harmonic modes at Γ. One soft mode can dominate that part in a cell.", "known_error": "These weren't themselves checked against measurements. In 356 oxide cells both constants were a median 2% above those of a method in VASP, whose static constant erred by about 25% against measured oxides. That one was 1.6 to 1.8 times too high for five of nine films with much La or Zr, and only 0.4 to 0.6 of the four highest measured constants, those of Nb₂O₅, SrTa₂O₆, LaLuO₃ and a bismuth borate.", "electronic_dielectric_constant": 2.68, "static_dielectric_constant": 6.17, "mean_born_charges_e": {"Al": 2.8, "O": -1.75, "P": 3.73, "Si": 3.32, "Ti": 3.81}}, "run_times": ["r²SCAN+rVV10 relaxation, perturbation theory with a field and Allen–Feldman sums in our DFT code (100 atoms): 487 s on 16 vCPUs (AMD EPYC)."]}